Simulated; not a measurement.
{"formula": "C24H32N8O6S2", "space_group": "P-1", "property": "relaxed structure and formation energy", "method": {"name": "r²SCAN+rVV10", "program": "dft", "known_error": "On molecular and organic crystals with hydrogen in our tests, none with a Hubbard U, it put 14 formation energies 0.1 eV per atom below their measured enthalpies, and made volumes 5% too small, on average. Its competing phases and elements may have used any of our builds. Put on one zero, their energies agreed within 0.13 meV per atom in nine of ten, but about one magnetic run in fifty ended in another state."}, "notes": ["The hull is built from a list of measured and predicted phases of these elements, in the same method. Most of those were relaxed by a learned potential and then loosely by DFT, which in a few left the potential's cell as it was.", "The formation energy leaves out zero-point energy, which matters with so much hydrogen, and in our tests those of compounds rich in N–H bonds lay 0.06 to 0.19 eV per atom below their measured enthalpies.", "The cohesive energy is relative to free atoms, and not to free molecules.", "An organic compound can lie far above the hull and still keep, since its bonds change only over high barriers.", "The groups are judged by their atoms' distances, and leave out bonds to metals.", "A label such as C1 counts that element's sites, in the structure's order.", "The formation energy is relative to graphite, H₂ molecules, O₂ molecules, N₂ molecules and orthorhombic S₈.", "Our list of phases has no other structure of this formula, so none was compared.", "In a crystal of molecules, the gap in r²SCAN+rVV10 was typically 35 to 45% narrower than by G₀W₀ in our tests."], "structure": {"cell": {"a": 7.979, "b": 7.923, "c": 11.78, "alpha": 109.43, "beta": 93.87, "gamma": 102.34}, "sites": [["C", "2i", -0.0059, 0.0088, 0.1832], ["C", "2i", 0.0128, 0.1485, 0.6377], ["C", "2i", 0.1341, 0.8748, 0.3078], ["C", "2i", 0.1381, 0.9533, 0.2177], ["C", "2i", 0.1528, 0.014, 0.7622], ["C", "2i", 0.1597, 0.0934, 0.6711], ["C", "2i", 0.1623, 0.4257, 0.3994], ["C", "2i", 0.293, 0.5605, 0.5019], ["C", "2i", 0.3313, 0.418, 0.0227], ["C", "2i", 0.3482, 0.566, 0.6148], ["C", "2i", 0.351, 0.5005, 0.9238], ["C", "2i", 0.4765, 0.7371, 0.668], ["H", "2i", -0.0045, 0.0685, 0.1127], ["H", "2i", 0.0146, 0.208, 0.567], ["H", "2i", 0.0517, 0.481, 0.3845], ["H", "2i", 0.1143, 0.2986, 0.4166], ["H", "2i", 0.2191, 0.3904, 0.3154], ["H", "2i", 0.2182, 0.3005, -0.0044], ["H", "2i", 0.2465, 0.8338, 0.3356], ["H", "2i", 0.2647, 0.9724, 0.7904], ["H", "2i", 0.2432, 0.5609, 0.9125], ["H", "2i", 0.3005, 0.1425, 0.5407], ["H", "2i", 0.3073, 0.4628, 0.6548], ["H", "2i", 0.3204, 0.5215, 0.1085], ["H", "2i", 0.3573, 0.3958, 0.8372], ["H", "2i", 0.399, 0.0584, 0.634], ["H", "2i", 0.4713, 0.2929, 0.1147], ["H", "2i", 0.4961, 0.2455, 0.9653], ["O", "2i", 0.2747, 0.9712, 0.0264], ["O", "2i", 0.3789, 0.7135, 0.4846], ["O", "2i", 0.4219, 0.8608, 0.1686], ["N", "2i", 0.3074, 0.1248, 0.6218], ["N", "2i", 0.4358, 0.2004, 0.2163], ["N", "2i", 0.4861, 0.3505, 0.0435], ["N", "2i", 0.4984, 0.827, 0.5908], ["S", "2i", 0.326, 0.9914, 0.1519]], "relaxed_in": "r²SCAN+rVV10", "before_relaxation": {"source": "a measured one from the Crystallography Open Database", "space_group": "P-1", "cell": {"a": 8.088, "b": 8.2, "c": 11.818, "alpha": 108.25, "beta": 94.27, "gamma": 104.22}, "sites": [["C", "2i", 0.0013, 0.0043, 0.1814], ["C", "2i", 0.0089, 0.1483, 0.6399], ["C", "2i", 0.1351, 0.8769, 0.3082], ["C", "2i", 0.143, 0.9528, 0.2166], ["C", "2i", 0.1436, 0.0204, 0.7654], ["C", "2i", 0.1532, 0.0979, 0.675], ["C", "2i", 0.1674, 0.4291, 0.4007], ["C", "2i", 0.2942, 0.5666, 0.5055], ["C", "2i", 0.3365, 0.4217, 0.028], ["C", "2i", 0.3478, 0.5744, 0.6156], ["C", "2i", 0.3503, 0.5055, 0.9308], ["C", "2i", 0.4703, 0.7446, 0.6705], ["H", "2i", 0.005, 0.0558, 0.1214], ["H", "2i", 0.0122, 0.1999, 0.58], ["H", "2i", 0.073, 0.4744, 0.3842], ["H", "2i", 0.1243, 0.3222, 0.4193], ["H", "2i", 0.2232, 0.4023, 0.331], ["H", "2i", 0.2304, 0.3244, 0.0065], ["H", "2i", 0.2295, 0.8436, 0.3335], ["H", "2i", 0.237, 0.9851, 0.7898], ["H", "2i", 0.2546, 0.5559, 0.9254], ["H", "2i", 0.3049, 0.1786, 0.5709], ["H", "2i", 0.3127, 0.4866, 0.6501], ["H", "2i", 0.3322, 0.5103, 0.1038], ["H", "2i", 0.3429, 0.4141, 0.8535], ["H", "2i", 0.3901, 0.1041, 0.6512], ["H", "2i", 0.4775, 0.3085, 0.1037], ["H", "2i", 0.4829, 0.2628, 0.9749], ["O", "2i", 0.2737, 0.9712, 0.0272], ["O", "2i", 0.3755, 0.7184, 0.4877], ["O", "2i", 0.4199, 0.8647, 0.1676], ["N", "2i", 0.3011, 0.1309, 0.6263], ["N", "2i", 0.4412, 0.1922, 0.2128], ["N", "2i", 0.4852, 0.3527, 0.0429], ["N", "2i", 0.4909, 0.8336, 0.5959], ["S", "2i", 0.3278, 0.9885, 0.1498]]}}, "values": {"formation_energy_eV_per_atom": -0.182, "energy_above_hull_meV_per_atom": 246, "cohesive_energy_eV_per_atom": 4.65, "band_gap_eV": 3.6, "gap_is_direct": true, "least_direct_gap_eV": 3.6, "density_g_per_cm3": 1.45, "volume_Å3_per_atom": 9.42, "magnetic_order": "none", "covalent_groups_of_non_metals_per_formula_unit": {"C10H10N3O3S": 2, "C4H12N2": 1}, "dimensions_of_bonding": 0, "is_polar": false, "nearest_neighbours_Å": {"H–N": 1.01, "C–H": 1.08, "C–N": 1.33, "C–O": 1.35, "C–C": 1.36, "O–S": 1.45}, "neighbours": {"C1, C2, C3, C5 and C10": "1 H at 1.08 Å and 2 C at 1.36 to 1.43 Å (C–C–C 105 to 121°)", "C4": "2 C at 1.40 Å (120° apart) and 1 S at 1.75 Å", "C6": "1 N at 1.36 Å and 2 C at 1.41 Å", "C7": "3 H at 1.09 Å and 1 C at 1.48 Å", "C8": "1 O at 1.35 Å and 2 C at 1.36 and 1.48 Å", "C9 and C11": "2 H at 1.09 Å (109 to 110° apart), 1 N at 1.48 to 1.49 Å and 1 C at 1.52 Å (N–C–C 110°)", "C12": "2 N at 1.33 and 1.37 Å and 1 C at 1.43 Å", "H1, H2, H3, H4, H5, H6, H7, H8, H9, H11, H12 and H13": "1 C at 1.08 to 1.09 Å", "H10": "1 N at 1.01 Å, facing 1 N at 2.33 Å (N–H···N 134°)", "H14": "1 N at 1.02 Å, facing 1 N at 2.07 Å (N–H···N 152°)", "H15": "1 N at 1.08 Å, facing 1 N at 1.61 Å (N–H···N 176°)", "H16": "1 N at 1.04 Å, facing 1 O at 1.76 Å (N–H···O 158°)", "O1 and O3": "1 S at 1.45 to 1.47 Å", "O2": "1 C at 1.35 Å and 1 N at 1.42 Å (C–O–N 109°)", "N1": "2 H at 1.01 and 1.02 Å (113° apart) and 1 C at 1.36 Å", "N2": "1 C at 1.37 Å and 1 S at 1.59 Å (C–N–S 121°)", "N3": "2 H at 1.04 and 1.08 Å (107° apart) and 2 C at 1.48 and 1.49 Å (C–N–C 112°)", "N4": "1 C at 1.33 Å and 1 O at 1.42 Å (C–N–O 105°)", "S": "2 O at 1.45 and 1.47 Å, 1 N at 1.59 Å and 1 C at 1.75 Å"}, "lowest_mixture_of_other_formulas": [{"formula": "(NH4)2S", "space_group": "Fm-3m", "share_of_atoms": 0.306, "formation_energy_eV_per_atom": -0.377, "structure_is_from": "OQMD"}, {"formula": "C", "share_of_atoms": 0.306}, {"formula": "(NH4)2CO3·H2O", "space_group": "Pnma", "share_of_atoms": 0.236, "formation_energy_eV_per_atom": -0.855, "structure_is_from": "OQMD"}, {"formula": "NH4CH2O2N", "space_group": "Ibam", "share_of_atoms": 0.153, "formation_energy_eV_per_atom": -0.731, "structure_is_from": "the Materials Project"}], "energy_above_that_mixture_meV_per_atom": 246}, "measured": ["Measured at 298 K: a = 8.088 Å, b = 8.200 Å, c = 11.818 Å, α = 108.25°, β = 94.27° and γ = 104.22° (Kumar et al., CrystEngComm, 2017; COD 7228150). The relaxed volume is 4.7% smaller. In the measured cell, the relaxed fractional coordinates put every atom but H within 0.11 Å of its measured place, and every H within 0.40 Å. A measured place of H is often rough, above all where it was found with X-rays, which hardly see H and put it too near the atom that it is bonded to."], "notes_on_the_results": {"notes": ["DFT reaches this structure both by itself and after a learned potential has taken the relaxation's first steps. No distortion of lower symmetry was looked for, except any that an order of spins or orbitals brings, so the crystal may be unstable against one.", "The strongest bonds, judged by their lengths, form separate C₁₀H₁₀O₃N₃S and C₄H₁₂N₂ groups, and the shortest contact between those is H–N at 1.61 Å. Between atoms other than H it is N–N at 2.69 Å.", "No moments survive from a start with parallel spins.", "The band gap is direct, at the zone-boundary point k = (0, 0, 0.5). Here k is in the reciprocal axes of the conventional cell."]}, "run_times": {"relaxation_and_ground_state": ["The learned potential PET-MAD, first guess at the structure, which DFT may not use (72 atoms): 57 s on 4 vCPUs (AMD EPYC).", "r²SCAN+rVV10 single point, 2 runs (72 atoms, 18 k-points, spin-polarised): 14 to 16 s each on 16 vCPUs (AMD EPYC).", "r²SCAN+rVV10 relaxation, 3 runs (72 atoms): from 34 s (18 k-points, 15 steps) to 41 s (12 k-points, 12 steps) on 16 vCPUs, summing to 1.9 min.", "r²SCAN+rVV10 single point with band energies, 2 runs (72 atoms, 18 k-points): 26 s (bands at 39 k-points) and 33 s (bands at 96 k-points) on 16 vCPUs.", "Together these used 57 vCPU-minutes."]}}